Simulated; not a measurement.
{"formula": "Co5Pt", "space_group": "Cm", "property": "plasma frequency and Fermi velocity", "method": {"name": "r²SCAN", "program": "The DFT code and BoltzTraP2 26.3.1", "known_error": "In our tests on 28 metals, its plasma frequencies missed the measured ones by 13% in the median and were mostly too high, most of all in the magnets Fe and FeSn, at 1.7 and 2.6 times the measured."}, "notes": ["BoltzTraP2 interpolated the bands from 845 irreducible k-points. The sums over the Fermi surface are at 300 K, without spin–orbit coupling. The plasma frequency is Drude's, unscreened. All electrons are taken to have one mean free path λ, which isn't calculated. Correlations that make electrons heavier are left out.", "These are the figures of the magnetic order that is given, and can change much with that order.", "The remaining notes are on the crystal's structure and ground state.", "r²SCAN puts the magnetic metals Cr, Fe and Co too low in energy beside many of their compounds, so one that has been made can seem unstable, most of all where that element is among its competing phases.", "r²SCAN can give a metal moments that are too large, or that the real one lacks, and can choose the wrong order."], "caution": "The crystal's structure or ground state is in some doubt; see the notes after the results.", "values": {"plasma_frequency_eV": 5.85, "rms_fermi_velocity_1e5_m_per_s": 4.45, "resistivity_times_mean_free_path_1e-16_ohm_m2": 8.65, "lowest_plasma_frequency_eV": 5.43, "highest_plasma_frequency_eV": 6.26, "resistivity_times_mean_free_path_along_best_axis_1e-16_ohm_m2": 6.82, "resistivity_times_mean_free_path_along_worst_axis_1e-16_ohm_m2": 12.7, "spin_polarisation_of_current_percent": 65}, "structure": {"cell": {"a": 9.284, "b": 2.608, "c": 5.965, "beta": 105.33}, "sites": [["Co", "2a", 0, 0, 0], ["Co", "2a", 0.0505, 0, 0.5781], ["Co", "2a", 0.3425, 0, 0.6477], ["Co", "2a", 0.3896, 0, 0.2693], ["Co", "2a", 0.6693, 0, 0.3303], ["Pt", "2a", 0.718, 0, 0.9218]], "relaxed_in": "r²SCAN", "starting_structure": "a calculated one from the Alexandria database"}, "ground_state": {"method": "r²SCAN", "program": "dft", "energy_above_hull_meV_per_atom": 66, "magnetic_order": "ferromagnetic"}, "notes_on_the_results": {"notes": ["The plasma frequency is 6.26 eV along b, 5.84 at 6° from a and 5.43 at 6° from the normal to the ab plane, with a root mean square of 5.85.", "The resistivity times λ is 6.82 × 10⁻¹⁶ Ω m² along b, 8.23 at 14° from a and 12.7 at 14° from the normal to the ab plane, with a harmonic mean of 8.65.", "The mean plasma frequency is 5.31 eV for the majority spin and 2.46 eV for the minority spin, which add in squares. In these sums the two spins have 0.14 and 0.62 states per eV and atom, with root-mean-square velocities of 9.33 and 2.07 × 10⁵ m/s. With one relaxation time, the current's spin polarisation is 65%, in favour of the majority spin.", "The remaining notes are on the crystal's structure and ground state.", "The search of magnetic orders also led to another form, with space group Cm and 11.80 Å³ per atom, which is 11 meV per atom lower.", "Another structure of this formula, one from Alexandria in space group P-62m, lies 20 meV per atom below the crystal."]}, "run_times": {"this_property": ["r²SCAN single point with band energies, 4 runs (6 atoms, 1,500 k-points, spin-polarised): from 34 s (bands at 300 k-points) to 41 s (bands at 320 k-points) on 16 vCPUs (AMD EPYC), summing to 2.5 min.", "BoltzTraP2, band interpolation and Boltzmann transport, 2 runs (6 atoms, 15 bands): 27 s (300 irreducible k-points) and 37 s (845 irreducible k-points) on 4 vCPUs (AMD EPYC).", "Together these used 44 vCPU-minutes."]}}